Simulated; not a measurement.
{"formula": "V2Fe3Al3", "space_group": "Immm", "property": "orbital make-up of the electronic states", "method": {"name": "r²SCAN, with Löwdin's projections of the states", "program": "our DFT code", "known_error": "In our tests on 61 crystals, our DFT code and VASP agreed within 0.05 eV on a centre and 1 point on a share nine times in ten, but another choice of orbitals often changes a share by 10 to 60% of itself, and typically moves a centre by 0.1 eV, or by 0.3 for an early metal's d and 0.7 for a metal's p."}, "notes": ["Our DFT code projects the states on free atoms' orbitals, made orthogonal by Löwdin's method, and our own script averages over energy, so counts and shares are approximate.", "A shell's centre is the mean energy of the middle 80% of its filled states, over all its element's atoms, and its marks are the means around their 10% and 90% points. Its count includes its share of the bonds, so a formally empty shell has one too.", "Energies are from the Fermi level, and states are counted down to −12 eV, or −17 for V 3d and Al 3p. A shell may have gaps between its marks, so its centre is a mean and needn't be a level. Weight in a distant band can pull a mark far out, and the centre too.", "Densities of states are of both spins, and are converged to about 5%, except beside narrow peaks and in dips. Those at the Fermi level are averaged over about 0.1 eV, so beside a steep edge they take in its tail.", "The rest of the states lies in shells that aren't named, such as most elements' outer s, or in no orbital, as between the atoms. Most metals' empty p shells aren't projected on, so their neighbours' counts and shares take in part of that weight.", "The remaining notes are on the crystal's structure and ground state.", "r²SCAN puts the magnetic metals Cr, Fe and Co too low in energy beside many of their compounds, so one that has been made can seem unstable, most of all where that element is among its competing phases.", "r²SCAN can give a metal moments that are too large, or that the real one lacks, and can choose the wrong order."], "structure": {"cell": {"a": 3.01, "b": 4.163, "c": 16.368}, "sites": [["V", "4i", 0, 0, 0.2577], ["Fe", "2a", 0, 0, 0], ["Fe", "4j", 0.5, 0, 0.372], ["Al", "2c", 0.5, 0.5, 0], ["Al", "4j", 0.5, 0, 0.1211]], "relaxed_in": "r²SCAN", "starting_structure": "a calculated one from the Alexandria database"}, "values": {"filled_shells": {"V 3d": {"electrons_per_atom": 4.0, "centre_eV": -1.88, "lower_mark_eV": -3.8, "upper_mark_eV": -0.5}, "Fe 3d": {"electrons_per_atom": 6.9, "centre_eV": -2.41, "lower_mark_eV": -4.2, "upper_mark_eV": -0.7}, "Al 3p": {"electrons_per_atom": 2.5, "centre_eV": -3.79, "lower_mark_eV": -7.4, "upper_mark_eV": -1.1}}, "states_at_the_fermi_level_per_eV_per_atom": 0.5, "mean_states_per_eV_per_atom_in_ranges_from_the_fermi_level": {"−1.5 to 0 eV": 0.86, "−0.3 to 0 eV": 0.63, "0 to 0.3 eV": 0.51, "0 to 1.5 eV": 0.71}, "shares_at_the_fermi_level_percent": {"Fe 3d": 55, "V 3d": 27, "Al 3p": 9, "the rest": 9}, "states_at_the_fermi_level_per_eV_per_atom_of_its_element": {"V 3d": 0.54, "Fe 3d": 0.73, "Al 3p": 0.12}}, "ground_state": {"method": "r²SCAN", "program": "our DFT code", "energy_above_hull_meV_per_atom": 64, "magnetic_order": "antiferromagnetic"}, "notes_on_the_results": {"notes": ["Within 1.5 eV of the Fermi level the density of states, per eV and atom and averaged over about 0.1 eV, is highest (1.38) at the lower end of that range. Within 1.5 eV of the Fermi level it is lowest (0.49) at +0.05 eV."]}, "run_times": {"this_property": ["Our DFT code, r²SCAN single point with density of states (16 atoms, 324 k-points, 1,408-point k-mesh for the density of states, spin-polarised): 62 s on 16 vCPUs (AMD EPYC)."]}}